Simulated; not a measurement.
{"formula": "Sr2CuAg3Sn4", "space_group": "P-4m2", "property": "Bader charges", "method": {"name": "r²SCAN, with Bader's analysis of the density", "program": "our DFT code", "known_error": "In our tests on over 100 crystals, our DFT code's and VASP's mean charges of an element differed by 0.01 e in the median, and by about 0.3 e at most, in perchlorates, where our DFT code's match a calculation with all the electrons."}, "notes": ["Sites are numbered by element in the order of the structure's list, and are given only where an element's atoms differ by 0.05 e or more.", "A Bader charge is not an oxidation state: in a salt it's usually smaller, and in an alloy it also counts how the atoms share the space.", "Our own script averages the atoms' charges, and gives any maximum of the density on a bond between two like atoms of a non-metal or metalloid to those atoms.", "Electrons between the atoms, as in an electride, count as an atom's unless the density has a maximum there.", "The values leave out spin–orbit coupling."], "structure": {"cell": {"a": 4.645, "c": 11.491}, "sites": [["Sr", "2g", 0, 0.5, 0.2369], ["Cu", "1a", 0, 0, 0], ["Ag", "1b", 0.5, 0.5, 0], ["Ag", "2g", 0, 0.5, 0.6432], ["Sn", "1c", 0.5, 0.5, 0.5], ["Sn", "1d", 0, 0, 0.5], ["Sn", "2g", 0, 0.5, 0.8792]], "relaxed_in": "r²SCAN", "starting_structure": "a calculated one from the Alexandria database"}, "values": {"mean_charges_e": {"Sr": 1.42, "Cu": -0.29, "Ag": -0.6, "Sn": -0.19}, "charges_of_unlike_sites_e": {"Ag1": -0.52, "Ag2": -0.63, "Sn1": -0.09, "Sn2": -0.09, "Sn3": -0.3}, "mean_basin_volumes_Å3": {"Sr": 20.7, "Cu": 19.0, "Ag": 24.8, "Sn": 28.3}}, "ground_state": {"method": "r²SCAN", "program": "our DFT code", "energy_above_hull_meV_per_atom": 39, "magnetic_order": "none"}, "run_times": {"this_property": ["Our DFT code, r²SCAN single point with Bader charges (10 atoms, 384 k-points): 39 s on 4 vCPUs (AMD EPYC)."]}}